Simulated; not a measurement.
{"formula": "Ag5VS4F2", "space_group": "Amm2", "property": "dielectric response", "method": {"name": "r²SCAN perturbation theory, at 0 K", "program": "dft", "known_error": "In our tests against measurements, in r²SCAN, electronic permittivities over 5, in transition metals' compounds, were typically 16% too high (12 crystals), and static ones under 20 in those compounds were 13% off (10, mostly measured at room temperature)."}, "notes": ["In our tests on crystals that have gaps under 1.5 eV and no Pb or Bi, the electronic permittivity was up to 40% off.", "The indices and the reflectance, at normal incidence, hold well below the gap and above the vibrations, and the polarisability is by Clausius and Mossotti's relation. A single permittivity is a mean over directions, and the single index and the reflectance follow from the mean electronic permittivity. The principal indices are listed lowest first, and the birefringence is their spread.", "Tensors have x along a and y in the plane of a and b, and a Born tensor is that of the atom at its site's listed position, with a row for each direction of the field. An element's sites are numbered in the structure's order.", "The listed frequencies are harmonic, at Γ and transverse, with each degenerate set given once. Stability away from Γ wasn't calculated.", "The static permittivity is for a cell that keeps its shape, so it leaves out any part from a piezoelectric strain.", "The remaining notes are on the crystal's structure and ground state.", "r²SCAN puts Cu's and Ag's filled d levels too high, so such a compound's gap is typically 0.6 to 1.1 eV too narrow, and can close."], "caution": "Some of these results are doubtful; see the notes after them.", "values": {"static_permittivity": 16.6, "electronic_permittivity": 9.66, "ionic_permittivity": 6.97, "refractive_index": 3.11, "principal_refractive_indices": [2.874, 2.99, 3.432], "birefringence": 0.558, "reflectance_below_the_gap": 0.263, "electronic_polarisability_Å3_per_formula_unit": 40.6, "static_permittivity_tensor": [[16.3, 0, 0], [0, 20.1, 0], [0, 0, 13.5]], "electronic_permittivity_tensor": [[8.26, 0, 0], [0, 11.8, 0], [0, 0, 8.94]], "born_charges_e": [{"site": "Ag1", "mean": 1.07, "tensor": [[0.87, 0, 0], [0, 1.33, 0], [0, 0, 1.0]]}, {"site": "Ag2", "mean": 1.24, "tensor": [[1.39, -0.18, 0.16], [-0.11, 1.13, 0.11], [0.08, 0.12, 1.19]]}, {"site": "V", "mean": 4.7, "tensor": [[4.0, 0, 0], [0, 5.85, 0], [0, 0, 4.24]]}, {"site": "S1", "mean": -1.64, "tensor": [[-2.74, 0, -1.75], [0, -0.42, 0], [-1.74, 0, -1.76]]}, {"site": "S2", "mean": -2.02, "tensor": [[-0.19, 0, 0], [0, -4.1, -2.73], [0, -1.55, -1.76]]}, {"site": "F", "mean": -1.7, "tensor": [[-2.28, 0, 0], [0, -1.33, 0.03], [0, -0.11, -1.47]]}], "infrared_active_frequencies_cm-1": [21, 40, 44, 46, 57, 67, 69, 83, 94, 97, 111, 116, 139, 150, 190, 208, 216, 216, 225, 230, 238, 249, 260, 400, 425, 432, 450], "permittivity_that_each_adds": [0.01, 0.22, 0.16, 0.03, 0.6, 0.26, 0.0, 0.32, 0.15, 0.57, 0.19, 0.85, 0.61, 0.36, 0.02, 0.0, 0.39, 0.05, 0.12, 0.02, 0.51, 0.01, 0.0, 0.0, 0.84, 0.32, 0.37], "other_optical_frequencies_cm-1": [30, 49, 65, 128, 227, 243], "highest_polar_longitudinal_frequency_cm-1": 478}, "structure": {"cell": {"a": 6.913, "b": 11.184, "c": 5.92}, "sites": [["Ag", "2a", 0, 0, 0], ["Ag", "8f", 0.2535, 0.1921, 0.4691], ["V", "2b", 0.5, 0, 0.9067], ["S", "4c", 0.2475, 0, 0.6884], ["S", "4e", 0.5, 0.1558, 0.125], ["F", "4d", 0, 0.186, 0.1928]], "relaxed_in": "r²SCAN", "starting_structure": "a calculated one, made by putting other elements into a structure from the Materials Project or the Crystallography Open Database and relaxing it with the learned potential PET-OMat"}, "ground_state": {"method": "r²SCAN", "program": "dft", "energy_above_hull_meV_per_atom": 197, "magnetic_order": "none"}, "notes_on_the_results": {"notes": ["The k-mesh may be coarse for the vibrations. It wasn't refined further, since a small error in their forces would change the static permittivity by under 4%.", "The least direct gap is only 0.73 eV in r²SCAN, whose gaps are usually too narrow, so the electronic permittivity and the figures that grow with it may be too large. In our tests r²SCAN's ε∞ was 7% above measurement in GaAs, but 29% in Cu₂O, whose band edge has d states.", "Of the 6.97 that the ions add to the mean permittivity, 0.85 comes from the vibration at 116 cm⁻¹ (kinetic energy 51% Ag, 22% S and 18% V), 0.84 from that at 425 cm⁻¹ (51% V and 49% S) and 0.61 from that at 139 cm⁻¹ (62% F and 25% Ag). The lowest vibration that adds 0.1 or more is at 40 cm⁻¹ (87% Ag), and adds 0.22. The polar vibrations' mean frequency, weighted by what each adds and taken over inverse squares, is 96 cm⁻¹.", "The lowest optical vibration's kinetic energy is 89% Ag, and the highest one's 52% S and 48% V."]}, "run_times": {"this_property": ["r²SCAN DFPT Γ-point phonons, permittivity and Born charges with their ground state (12 atoms, 180 k-points, further k-points of its own for the field's response): 2.4 min on 16 vCPUs (AMD EPYC)."]}}